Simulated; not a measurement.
{"formula": "CrTaMoO6", "space_group": "C2/c", "property": "orbital make-up of the electronic states", "method": {"name": "r²SCAN+U (U = 1 eV on Cr and 2.7 eV on Mo), with Löwdin's projections of the states", "program": "our DFT code", "known_error": "In our tests on eleven compounds of Cr to Ni, VASP's U, which acts on other orbitals than our DFT code's, gave the d states 1 to 9 points more of the valence edge, in one made the lowest empty state another band's, and moved the d states' centre up by up to 0.4 eV and the anion's p down by up to 0.6 in the five where those were compared, while another choice of orbitals often changes a share by 10 to 60% of itself."}, "notes": ["Our DFT code projects the states on free atoms' orbitals, made orthogonal by Löwdin's method, and our own script averages over energy, so counts and shares are approximate.", "A shell's centre is the mean energy of the middle 80% of its filled states, over all its element's atoms, and its marks are the means around their 10% and 90% points. Its count includes its share of the bonds, so a formally empty shell has one too.", "What a shell has below the lowest energy that is counted, as in the 2s bands of N, O and F, is left out, so its count can be short.", "Energies are from the valence-band top, and states are counted down to −12 eV. A shell may have gaps between its marks, so its centre is a mean and needn't be a level. Weight in a distant band can pull a mark far out, and the centre too.", "The U lowers the filled states of the shell that it acts on and raises the empty ones, so these figures depend on its size.", "The shares of the highest filled and the lowest empty state are means over any states that are degenerate with them. Those within 0.3 eV can differ, since a flatter band nearby can outweigh that state.", "The rest of the states lies in shells that aren't named, such as most elements' outer s, or in no orbital, as between the atoms. Most metals' empty p shells aren't projected on, so their neighbours' counts and shares take in part of that weight.", "These states are calculated without spin–orbit coupling, which would split Ta 5d.", "The remaining notes are on the crystal's structure and ground state.", "The gap in r²SCAN+U may be too narrow, but a U on Mo or W can also open a gap in a crystal that is really a metal.", "r²SCAN+U can choose the wrong magnetic order, or give one to a crystal that really has none.", "With a U, an order of the d orbitals can distort a crystal far more than it really does."], "caution": "The crystal's structure or ground state is in some doubt; see the notes after the results.", "structure": {"cell": {"a": 5.058, "b": 8.674, "c": 8.996, "beta": 90.98}, "sites": [["Cr", "4e", 0, 0.3325, 0.25], ["Ta", "4e", 0, 0.6632, 0.25], ["Mo", "4a", 0, 0, 0], ["O", "8f", 0.1604, 0.4977, 0.6311], ["O", "8f", 0.1624, 0.1654, 0.632], ["O", "8f", 0.1651, 0.1682, 0.1299]], "relaxed_in": "r²SCAN+U (U = 1 eV on Cr and 2.7 eV on Mo)", "starting_structure": "a calculated one from the Alexandria database"}, "values": {"filled_shells": {"Cr 3d": {"electrons_per_atom": 4.1, "centre_eV": -2.95, "lower_mark_eV": -6.1, "upper_mark_eV": -0.8}, "Ta 5d": {"electrons_per_atom": 2.3, "centre_eV": -5.39, "lower_mark_eV": -6.8, "upper_mark_eV": -2.6}, "Mo 4d": {"electrons_per_atom": 3.7, "centre_eV": -3.94, "lower_mark_eV": -6.7, "upper_mark_eV": -0.5}, "O 2p": {"electrons_per_atom": 4.9, "centre_eV": -4.15, "lower_mark_eV": -6.5, "upper_mark_eV": -2.0}}, "shares_within_0.3_eV_of_the_valence_band_top_percent": {"O 2p": 50, "Mo 4d": 29, "Cr 3d": 16, "Ta 5d": 2, "the rest": 3}, "shares_within_0.3_eV_of_the_conduction_band_bottom_percent": {"Mo 4d": 62, "O 2p": 20, "Ta 5d": 11, "Cr 3d": 4, "the rest": 3}, "shares_of_the_highest_filled_state_percent": {"O 2p": 59, "Mo 4d": 39, "Cr 3d": 1, "the rest": 1}, "shares_of_the_lowest_empty_state_percent": {"Mo 4d": 63, "O 2p": 16, "Ta 5d": 12, "Cr 3d": 5, "the rest": 5}, "other_spins_edge_below_the_valence_band_top_eV": 1.65, "other_spins_edge_above_the_conduction_band_bottom_eV": 0.82, "top_and_bottom_have_opposite_spins": false}, "ground_state": {"method": "r²SCAN+U", "program": "our DFT code", "energy_above_hull_meV_per_atom": 68, "magnetic_order": "ferromagnetic"}, "notes_on_the_results": {"notes": ["The remaining notes are on the crystal's structure and ground state.", "The crystal's relaxation began in space group P-31c with 18 atoms in the primitive cell, and didn't keep that symmetry.", "The gap depends on the magnetic order: on the k-points of the final runs in r²SCAN+U, an order with opposed spins at +2.0 meV per Cr or Mo atom has a gap about 0.4 eV wider than the given order's.", "The electrons with a U may settle in several states, and this is the lowest that a search found in this cell."]}, "run_times": {"this_property": ["Our DFT code, r²SCAN+U single point with density of states (36 atoms, 96 k-points, 539-point k-mesh for the density of states, spin-polarised): 18 min on 16 vCPUs (AMD EPYC)."]}}